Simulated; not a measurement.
{"formula": "Sc3ZrN3", "space_group": "I-43m", "property": "orbital make-up of the electronic states", "method": {"name": "r²SCAN, with Löwdin's projections of the states", "program": "our DFT code", "known_error": "In our tests on 61 crystals, our DFT code and VASP agreed within 0.05 eV on a centre and 1 point on a share nine times in ten, but another choice of orbitals often changes a share by 10 to 60% of itself, and typically moves a centre by 0.1 eV, or by 0.3 for an early metal's d and 0.7 for a metal's p."}, "notes": ["Our DFT code projects the states on free atoms' orbitals, made orthogonal by Löwdin's method, and our own script averages over energy, so counts and shares are approximate.", "A shell's centre is the mean energy of the middle 80% of its filled states, over all its element's atoms, and its marks are the means around their 10% and 90% points. Its count includes its share of the bonds, so a formally empty shell has one too.", "What a shell has below the lowest energy that is counted, as in the 2s bands of N, O and F, is left out, so its count can be short.", "Energies are from the Fermi level, and states are counted down to −12 eV. A shell may have gaps between its marks, so its centre is a mean and needn't be a level. Weight in a distant band can pull a mark far out, and the centre too.", "Densities of states are of both spins, and are converged to about 5%, except beside narrow peaks and in dips. Those at the Fermi level are averaged over about 0.1 eV, so beside a steep edge they take in its tail.", "The rest of the states lies in shells that aren't named, such as most elements' outer s, or in no orbital, as between the atoms. Most metals' empty p shells aren't projected on, so their neighbours' counts and shares take in part of that weight.", "The d shell of Sc is wide enough to take in part of the neighbours' states, so its weight in the filled states and at the Fermi level can be too high."], "values": {"filled_shells": {"Sc 3d": {"electrons_per_atom": 1.6, "centre_eV": -3.11, "lower_mark_eV": -5.4, "upper_mark_eV": -0.4}, "Zr 4d": {"electrons_per_atom": 2.6, "centre_eV": -2.74, "lower_mark_eV": -5.2, "upper_mark_eV": -0.3}, "N 2p": {"electrons_per_atom": 4.2, "centre_eV": -4.32, "lower_mark_eV": -5.5, "upper_mark_eV": -3.4}}, "states_at_the_fermi_level_per_eV_per_atom": 0.35, "mean_states_per_eV_per_atom_in_ranges_from_the_fermi_level": {"−1.5 to 0 eV": 0.34, "−0.3 to 0 eV": 0.3, "0 to 0.3 eV": 0.38, "0 to 1.5 eV": 0.41}, "shares_at_the_fermi_level_percent": {"Sc 3d": 51, "Zr 4d": 37, "N 2p": 6, "the rest": 6}, "states_at_the_fermi_level_per_eV_per_atom_of_its_element": {"Sc 3d": 0.42, "Zr 4d": 0.9, "N 2p": 0.052}}, "structure": {"cell": {"a": 9.076}, "sites": [["Sc", "24g", 0.1254, 0.1254, 0.3859], ["Zr", "8c", 0.3688, 0.3688, 0.3688], ["N", "24g", 0.1253, 0.1253, 0.6272]], "relaxed_in": "r²SCAN", "starting_structure": "a calculated one from the Alexandria database"}, "ground_state": {"method": "r²SCAN", "program": "our DFT code", "energy_above_hull_meV_per_atom": 51, "magnetic_order": "none"}, "notes_on_the_results": {"notes": ["Within 1.5 eV of the Fermi level the density of states, per eV and atom and averaged over about 0.1 eV, is highest (0.85) at −1.10 eV. It stays above half of that from −1.28 to −0.98 eV. Within 1.5 eV of the Fermi level it is lowest (0.093) at −1.45 eV."]}, "run_times": {"this_property": ["Our DFT code, r²SCAN single point with density of states (28 atoms, 6×6×6 k-mesh, 10×10×10 k-mesh for the density of states): 53 s on 16 vCPUs (AMD EPYC)."]}}